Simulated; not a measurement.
{"formula": "In2Ge2O7", "space_group": "C2/m", "property": "core-level shift in X-ray photoemission", "of": {"line": "In 3d", "reference": "indium, in space group 139"}, "method": {"name": "r²SCAN without spin–orbit coupling, with a core electron taken out of one atom in a supercell of 55 atoms, and the valence electrons relaxed (ΔSCF). Our own script subtracts the reference crystal's result", "program": "VASP 6.6.1, with our DFT code and pydefect 0.10.1 for a charged supercell's images", "known_error": "In our tests on 16 lines of oxides with a gap, 11 shifts were 0.4 to 1.5 eV above the measured ones, by 1.1 on average, and the others, which were Ti's and those of the narrow-gap Bi₂O₂Se, were up to 0.8 below them."}, "notes": ["The hole leaves the supercell charged. The screening part includes a correction of +0.65 eV for its periodic images, with the electrons' permittivity of 3.5 to 3.7 that our DFT code gives in r²SCAN.", "Counted from the valence band's top, as the known error's measurements of such crystals are too, a shift tells as much of that top as of the atom's charge. Counted from the Fermi level, as most spectra are, the line would lie higher by up to that top's real distance from the conduction band. The top is r²SCAN's, whose error differs between kinds of state, so a small shift between two crystals with unlike tops may be the functional's.", "A positive shift is a higher binding energy than the reference's. The initial-state part is from the level's depth in the ground state, and the screening part is positive where the hole is screened less well than in the reference. Satellites, vibrations and surfaces are left out.", "The level's depth is from the crystal's own cell, and the screening part from two runs of the supercell with the same settings, with the hole and without. There the hole's atom is a species of its own, and the others may have softer PAW files.", "The reference was calculated at its measured structure.", "The remaining notes are on the crystal's structure and ground state.", "The gap in r²SCAN is typically 20 to 30% too narrow, by our tests."], "values": {"binding_energy_from_the_valence_band_top_eV": 442.59, "binding_energy_shift_eV": -1.31, "initial_state_part_eV": -3.24, "screening_part_eV": 1.93, "counted_from": "the valence band's top", "reference_counted_from": "the Fermi level"}, "structure": {"cell": {"a": 6.701, "b": 8.823, "c": 4.944, "beta": 102.48}, "sites": [["In", "4g", 0, 0.3072, 0], ["Ge", "4i", 0.2338, 0, 0.407], ["O", "2c", 0, 0, 0.5], ["O", "4i", 0.4087, 0, 0.7269], ["O", "8j", 0.2399, 0.1654, 0.2116]], "relaxed_in": "r²SCAN", "starting_structure": "a measured one from the Crystallography Open Database"}, "ground_state": {"method": "r²SCAN", "program": "our DFT code", "energy_above_hull_meV_per_atom": 0, "magnetic_order": "none"}, "run_times": {"this_property": ["Our DFT code, r²SCAN DFPT permittivity and Born charges with their ground state (11 atoms, 144 k-points, 144-point k-mesh for the density and further k-points of its own for the field's response): 23 s on 16 vCPUs (AMD EPYC).", "pydefect, image-charge correction: 2 s on 4 vCPUs (Intel Xeon).", "Its runs, timed or not, include those on its reference."]}}